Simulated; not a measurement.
{"formula": "RhSn2", "space_group": "I4/mcm", "property": "Bader charges", "method": {"name": "r²SCAN, with Bader's analysis of the density", "program": "our DFT code", "known_error": "In our tests on over 100 crystals, our DFT code's and VASP's mean charges of an element differed by 0.01 e in the median, and by about 0.3 e at most, in perchlorates, where our DFT code's match a calculation with all the electrons."}, "notes": ["A Bader charge is not an oxidation state: in a salt it's usually smaller, and in an alloy it also counts how the atoms share the space.", "Our own script averages the atoms' charges, and gives any maximum of the density on a bond between two like atoms of a non-metal or metalloid to those atoms.", "Electrons between the atoms, as in an electride, count as an atom's unless the density has a maximum there.", "The values leave out spin–orbit coupling.", "The remaining notes are on the crystal's structure and ground state.", "A real form can lie above another if it is made at high pressure or temperature. DFT can also misrank two forms, as r²SCAN puts rutile above anatase, and hcp Co above bcc."], "structure": {"cell": {"a": 6.428, "c": 5.722}, "sites": [["Rh", "4a", 0, 0, 0.25], ["Sn", "8h", 0.1625, 0.6625, 0]], "relaxed_in": "r²SCAN", "starting_structure": "a measured one from the Crystallography Open Database"}, "values": {"mean_charges_e": {"Rh": -0.79, "Sn": 0.4}, "mean_basin_volumes_Å3": {"Rh": 18.5, "Sn": 20.3}}, "ground_state": {"method": "r²SCAN", "program": "our DFT code", "energy_above_hull_meV_per_atom": 51, "magnetic_order": "none"}, "notes_on_the_results": {"notes": ["The remaining notes are on the crystal's structure and ground state.", "The crystal lies 51 meV per atom above another structure of this formula, one built by analogy with a form of IrSn₂, in space group Fm-3m."]}, "run_times": {"this_property": ["Our DFT code, r²SCAN single point with Bader charges (6 atoms, 9×9×9 k-mesh): 14 s on 4 vCPUs (AMD EPYC)."]}}